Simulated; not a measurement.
{"subject": "Diffusion of one V adatom on Ir(110)", "series": ["Adatoms on Ir(110), in which the adatom changes", "V adatoms on metals' fcc (110) faces, in which the substrate's metal changes"], "substrate": "The cell has Ir₈₄ and one adatom, in 10.83 × 11.49 Å at 90°, and is 23.6 Å high. It was cut from the fcc crystal (a = 3.830 Å in PBEsol), with close-packed rows along x, and its lowest 36 atoms are held. The clean slab was relaxed in each semilocal method, also from one random shake, which found nothing lower by over 0.02 eV. No other reconstruction was tried, whatever the real face does.", "method": {"PBEsol": "Plane-wave PAW in the DFT code, with a cutoff of 420 eV (the middle of a smooth one), 3 × 3 k-points centred on Γ, Gaussian smearing of 0.15 eV extrapolated to zero, and a dipole correction. Spin is collinear, with a free moment. Each site and saddle is converged to 0.03 eV/Å on DFT's own forces, and each saddle's DFT curvature along its path is negative or nearly zero, unless a doubt says otherwise. Forces had an SCF tolerance of 1e-6 eV an atom, which is looser than the default. Each energy had the default, and the program's search for lower electronic states. In a magnetic slab that search keeps the order of the slab's moments.", "r²SCAN+rVV10": "Converged in the same way at its own lattice constant (+0.1%), with a cutoff of 570 eV. Its points began at PBEsol's, and it had no search of its own for other sites or paths.", "RPBE": "Converged in the same way at its own lattice constant (+1.5%), with a cutoff of 420 eV. Its points began at PBEsol's, and it had no search of its own for other sites or paths.", "search": "The learned potential PET-OMat-S v1.0.0 and then PET-OMAD-S v1.0.0, corrected to this case's 25 PBEsol points, proposed the structures. From 9 unlike places it found 1 site and traced 2 paths between sites, and 2 exchanges with one surface atom, of which DFT followed the lowest if it came within about 0.6 eV of the hops. Every energy here is DFT's, but which sites a saddle joins, and the stability of each point in other directions, rest on that corrected potential.", "left_out": "The energies have no zero-point or thermal part, and no spin–orbit coupling. The cell is neutral, and the surface has no defects but those named."}, "known_errors": ["Against 87 measured barriers on flat faces, mostly of metals, r²SCAN+rVV10's median error is 26% (0.08 eV), more often too high than too low, which misses our mark of 20%. Between cases that share an adatom or a substrate and differ by over 0.1 eV, it has the right order in 169 of 186 pairs, with a mean error of 47% of the mean difference. The measurements have errors too, and those of different laboratories sometimes differ severalfold. On the 67 that all three have, the median errors are 25% in r²SCAN+rVV10, 26% in PBEsol and 19% in RPBE.", "Against 26 measured adsorption energies of metal atoms, nearly all on metals, r²SCAN+rVV10's median error is 26% (0.53 eV; always guessing the measured median gives 15%), and it binds too strongly in 21. That misses our mark of 10%.", "A harder search from other starts, begun on another potential, was made for 24 random cases of this sort. It changed none of 31 barriers by over 0.03 eV, and 2 more had a value in only one of the searches. Rearranged structures are only met by chance, and it met one over 0.1 eV below the usual search's lowest in 1 of those cases. In one its lowest site was 1.6 eV (20%) higher.", "In 15 random cases on flat metals, two more layers with a finer k-mesh and more vacuum changed barriers by a mean of 0.01 eV (2% of their mean size) and at most 0.03 eV, and adsorption energies by a mean of 0.04 eV (1% or less of their mean size) and at most 0.14 eV. In 1 case the larger cell gave no barrier. In one more the two cells' lowest sites were unlike structures, 2.8 eV apart.", "In 11 random cases on flat metals, a wider cell changed barriers by a mean of 0.01 eV (3% of their mean size) and at most 0.07 eV, and adsorption energies by a mean of 0.04 eV (1% of their mean size) and at most 0.11 eV. In one more the two cells' lowest sites were unlike structures, 1.1 eV apart."], "meanings": "An adsorption energy is from the clean slab and the free atom, and is negative where the atom binds. A barrier for hopping is the highest saddle on the lowest route that was found from the adatom's lowest site to a copy of it, less that site's energy. A structure counts as rearranged, and not as a site, if an atom of the slab has left its place, or if the adatom lies over 2 Å below where it would touch the slab from above (by covalent radii). In an exchange the adatom takes a surface atom's place, and that atom becomes the adatom. Its barrier also counts from the lowest site.", "doubts": ["Some of these results are doubtful; see the notes after them."], "energies_eV": {"barrier for hopping, in the easiest direction": {"PBEsol": 0.505, "r²SCAN+rVV10": 0.377, "RPBE": 0.465}, "barrier for hopping, in any other direction": {"PBEsol": 1.449, "r²SCAN+rVV10": 1.276, "RPBE": 1.217}, "barrier for exchange with a surface atom": {"PBEsol": 0.852, "r²SCAN+rVV10": 0.785, "RPBE": 0.676}, "adsorption energy": {"PBEsol": -6.754, "r²SCAN+rVV10": -5.853, "RPBE": -5.55}}, "agreement_between_methods": ["The barrier for hopping spans 0.128 eV among these 3 methods, or 29% of their mean size.", "The adsorption energy spans 1.204 eV among these 3 methods, or 20% of their mean size.", "Of the easiest hop and exchange, the easiest hop is lower in PBEsol, r²SCAN+rVV10 and RPBE.", "They agree on the sign of each energy that more than one of them gives."], "rates_per_second": {"about": "At 25, 100, 250 and 400 °C, for crossing one copy of that saddle from the site that its barrier counts from, by transition-state theory with no tunnelling or recrossing. Every method takes PBEsol's prefactors, which treat the adatom alone, on a held slab, as a quantum harmonic oscillator. The prefactors haven't been checked against measurements, and an error of 0.1 eV in a barrier changes a rate 49-fold at 25 °C and 5.6-fold at 400 °C.", "hopping, in the easiest direction": {"prefactor": "1.9e12, 1.9e12, 1.9e12, 1.9e12 (from vibrations of 2.8, 4.1 and 9.0 THz at the site, and 7.3 and 7.4 THz across the saddle)", "PBEsol": "5.5e3, 2.8e5, 2.6e7, 3.1e8", "r²SCAN+rVV10": "8.0e5, 1.5e7, 4.4e8, 2.8e9", "RPBE": "2.6e4, 9.9e5, 6.2e7, 6.2e8", "fastest_over_slowest": "1.5e2, 54, 17, 9.1"}, "hopping, in any other direction": {"prefactor": "2.0e12, 2.0e12, 2.0e12, 2.0e12 (from vibrations of 2.8, 4.1 and 9.0 THz at the site, and 6.1 and 8.3 THz across the saddle)", "PBEsol": "6.5e-13, 5.4e-8, 2.2e-2, 2.9e1", "r²SCAN+rVV10": "5.5e-10, 1.2e-5, 1.0e0, 5.7e2", "RPBE": "5.4e-9, 7.4e-5, 3.8e0, 1.6e3", "fastest_over_slowest": "8.3e3, 1.4e3, 1.7e2, 55"}, "exchange with a surface atom": {"prefactor": "1.9e12, 1.9e12, 1.9e12, 1.9e12 (assumed to be that for hopping in the easiest direction, so these rates may be tenfold off or more)", "PBEsol": "7.4e-3, 5.8e0, 1.2e4, 7.9e5", "r²SCAN+rVV10": "1.0e-1, 4.7e1, 5.2e4, 2.5e6", "RPBE": "7.0e0, 1.4e3, 5.8e5, 1.6e7", "fastest_over_slowest": "9.4e2, 2.4e2, 50, 21"}}, "routes_in_PBEsol": {"barrier for hopping, in the easiest direction": "The route runs along the close-packed rows. On the corrected potential the route has 1 move, of 2.7 Å, and advances by (2.7, 0.0) Å.", "barrier for hopping, in any other direction": "The route runs across the close-packed rows. On the corrected potential the route has 1 move, of 3.8 Å, and advances by (0.0, 3.8) Å.", "barrier for exchange with a surface atom": "On the corrected potential the Ir atom that is pushed out ends 4.5 Å from where the adatom was, across the close-packed rows."}, "sites_and_saddles_in_PBEsol": {"lowest site": {"place": "a hollow of the trough", "nearest_neighbours_A": "1 Ir at 2.39, 4 Ir at 2.54", "height_over_the_clean_slab's_outermost_atom_A": 1.16, "most_displaced_atom_of_the_slab": "Ir, by 0.09 Å", "adatom's_Bader_charge_e": 1.06, "adatom's_Hirshfeld_moment_muB": 0.0, "change_in_the_work_function_eV": -0.34, "atoms_around_the_adatom_A": "V 0.00 0.00 0.00; Ir 0.00 0.00 -2.39; Ir 1.35 -1.84 -1.10; Ir 1.35 1.84 -1.10; Ir -1.35 -1.84 -1.10; Ir -1.35 1.85 -1.10; Ir 2.73 0.00 -2.35; Ir -2.74 0.00 -2.35"}, "saddle of the hop in the easiest direction": {"energy_over_the_lowest_site_eV": 0.505, "place": "a long bridge, in the trough", "nearest_neighbours_A": "2 Ir at 2.29, 2 Ir at 2.55", "height_over_the_clean_slab's_outermost_atom_A": 1.05, "most_displaced_atom_of_the_slab": "Ir, by 0.14 Å", "adatom's_Bader_charge_e": 1.06, "adatom's_Hirshfeld_moment_muB": 0.0, "change_in_the_work_function_eV": -0.39, "adatom's_rough_share_of_the_motion_along_the_path": 0.97, "atoms_around_the_adatom_A": "V 0.00 0.00 0.00; Ir 0.00 -2.05 -1.03; Ir 0.00 2.05 -1.03; Ir 1.35 0.00 -2.16; Ir -1.36 0.00 -2.16; Ir 2.72 1.94 -1.02; Ir 2.72 -1.94 -1.02; Ir -2.73 -1.94 -1.02; Ir -2.73 1.94 -1.02; Ir 0.00 -1.93 -3.68; Ir 0.00 1.93 -3.68"}, "saddle of the hop in another direction": {"energy_over_the_lowest_site_eV": 1.449, "place": "a short bridge, on a row", "nearest_neighbours_A": "2 Ir at 2.20", "height_over_the_clean_slab's_outermost_atom_A": 1.71, "most_displaced_atom_of_the_slab": "Ir, by 0.11 Å", "adatom's_Bader_charge_e": 0.87, "adatom's_Hirshfeld_moment_muB": 0.98, "cell's_moment_muB": 0.67, "change_in_the_work_function_eV": -0.74, "adatom's_rough_share_of_the_motion_along_the_path": 0.98, "atoms_around_the_adatom_A": "V 0.00 0.00 0.00; Ir -1.45 0.01 -1.66; Ir 1.45 0.01 -1.66; Ir 0.00 -1.90 -2.89; Ir 0.00 1.91 -2.89; Ir -1.35 -3.83 -1.71; Ir -2.72 -1.92 -2.88; Ir 1.35 -3.83 -1.71; Ir 2.72 -1.92 -2.88; Ir -2.72 1.94 -2.88; Ir 2.72 1.94 -2.88; Ir -1.35 3.85 -1.71; Ir -4.07 0.01 -1.71; Ir 1.35 3.85 -1.71; Ir 4.07 0.01 -1.71"}, "saddle of the exchange": {"energy_over_the_lowest_site_eV": 0.852, "nearest_neighbours_A": "1 Ir at 2.25, 1 Ir at 2.36, 1 Ir at 2.50, 1 Ir at 2.65", "height_over_the_clean_slab's_outermost_atom_A": 0.59, "most_displaced_atom_of_the_slab": "Ir, by 1.45 Å, with its neighbours 1 V at 2.25, 1 Ir at 2.50 Å", "adatom's_Bader_charge_e": 1.15, "adatom's_Hirshfeld_moment_muB": 0.0, "change_in_the_work_function_eV": -0.12, "adatom's_rough_share_of_the_motion_along_the_path": 0.44, "atoms_around_the_adatom_A": "V 0.00 0.00 0.00; Ir -0.67 -2.13 0.24; Ir 1.15 0.88 -1.87; Ir -1.60 0.82 -1.75; Ir 2.41 -0.96 -0.57; Ir -0.24 2.75 -0.57; Ir -2.95 -1.10 -0.54; Ir -0.26 -1.03 -3.19; Ir 1.07 -2.90 -1.75; Ir 2.46 2.79 -0.58; Ir -1.65 -2.97 -1.91; Ir -2.95 2.79 -0.58; Ir 2.45 -1.03 -3.19"}, "end of the exchange": {"nearest_neighbours_A": "1 Ir at 2.41, 1 Ir at 2.50, 2 Ir at 2.59, 1 Ir at 2.64, 1 Ir at 2.66, 1 Ir at 2.68, 1 Ir at 2.82", "height_over_the_clean_slab's_outermost_atom_A": 0.02, "most_displaced_atom_of_the_slab": "Ir, by 2.47 Å, with its neighbours 1 V at 2.41, 1 Ir at 2.51, 1 Ir at 2.57, 1 Ir at 2.65 Å", "place": "in the place of the atom that it pushed out", "adatom's_Bader_charge_e": 1.22, "adatom's_Hirshfeld_moment_muB": 0.0, "change_in_the_work_function_eV": -0.12, "atoms_around_the_adatom_A": "V 0.00 0.00 0.00; Ir -1.28 -1.62 1.23; Ir 1.32 -1.76 -1.19; Ir -1.39 -1.77 -1.27; Ir -0.04 0.13 -2.58; Ir 1.29 2.00 -1.15; Ir -1.39 1.97 -1.13; Ir 2.68 0.11 -0.02; Ir -2.82 0.06 0.03; Ir -0.06 -3.65 0.04; Ir 2.67 0.12 -2.62; Ir -2.76 0.12 -2.63; Ir -0.05 3.94 -0.02"}}, "clean_surface": {"work_function_eV": {"PBEsol": 5.07, "r²SCAN+rVV10": 5.05, "RPBE": 4.83}, "top_layer's_d_band_centre_from_the_Fermi_level_eV": {"PBEsol": {"Ir": -2.09}}, "largest_Hirshfeld_moment_of_an_atom_muB": {"PBEsol": 0.0, "r²SCAN+rVV10": 0.41, "RPBE": 0.0}}, "free_atom": {"moment_muB": {"PBEsol": 5.0, "r²SCAN+rVV10": 5.0, "RPBE": 5.0}, "has_fractional_occupations_in": ["PBEsol"], "note": "Each is that method's lowest state, while the real atom has 3 unpaired electrons (by ASE's table)."}, "notes_on_the_results": {"doubts": ["For the saddle of the exchange and clean slab, the program warned in r²SCAN+rVV10 that it couldn't confirm the electronic state as the lowest.", "The methods give the adatom unlike spins at its lowest site, with 0.0 μB in PBEsol, 1.3 μB in r²SCAN+rVV10 and 0.0 μB in RPBE.", "The clean slab is magnetic in r²SCAN+rVV10 (up to 0.41 μB on an atom), but not in PBEsol and RPBE. That magnetism may be an error of the functional, which its values then carry."]}, "run_times": ["r²SCAN+rVV10 relaxation of a bulk metal in the DFT code (1 atoms): 12 s on 8 vCPUs (AMD EPYC).", "r²SCAN+rVV10 relaxation of a clean slab (84 atoms): 2,723 s on 16 vCPUs (AMD EPYC).", "PBEsol relaxation of a bulk metal in the DFT code (1 atoms): 8 s on 8 vCPUs (AMD EPYC).", "PBEsol relaxation of a clean slab, 2 runs (84 atoms): 101 to 340 s each on 16 vCPUs (AMD EPYC).", "search for sites and paths on the learned potential PET-OMat-S v1.0.0 (85 atoms): 157 s on 8 vCPUs (AMD EPYC).", "PBEsol single points that steer the search in the DFT code, 5 runs (85 atoms): 14 to 20 s each on one H100.", "search for sites and paths on the learned potential PET-OMAD-S v1.0.0, corrected to the DFT points so far, 2 runs (85 atoms): 135 to 210 s each on 8 vCPUs (Intel Xeon).", "PBEsol points that settle a minimum, and its search for lower states, in the DFT code, 2 runs (85 atoms): 39 to 46 s each on one H100.", "PBEsol points that settle a saddle, and its search for lower states, in the DFT code, 3 runs (85 atoms): 48 to 66 s each on one H100.", "PBEsol single point of a clean slab, with the search for lower states, in the DFT code (84 atoms): 331 s on 16 vCPUs (AMD EPYC).", "PBEsol states of a free atom in the DFT code (1 atoms): 22 s on 8 vCPUs (AMD EPYC).", "PBEsol single points for the adatom's vibrations in the DFT code, 3 runs (85 atoms): 21 to 39 s each on one H100.", "r²SCAN+rVV10 single point of a clean slab, with the search for lower states, in the DFT code (84 atoms): 2,561 s on 16 vCPUs (AMD EPYC).", "r²SCAN+rVV10 states of a free atom in the DFT code (1 atoms): 83 s on 8 vCPUs (AMD EPYC).", "r²SCAN+rVV10 points that settle a minimum, and its search for lower states, in the DFT code (85 atoms): 146 s on one H100.", "r²SCAN+rVV10 points that settle a saddle, and its search for lower states, in the DFT code, 3 runs (85 atoms): 133 to 238 s each on one H100.", "RPBE relaxation of a bulk metal in the DFT code (1 atoms): 9 s on 8 vCPUs (AMD EPYC).", "RPBE relaxation of a clean slab, 2 runs (84 atoms): 121 to 388 s each on 16 vCPUs (AMD EPYC).", "RPBE single point of a clean slab, with the search for lower states, in the DFT code (84 atoms): 353 s on 16 vCPUs (AMD EPYC).", "RPBE states of a free atom in the DFT code (1 atoms): 31 s on 8 vCPUs (AMD EPYC).", "RPBE points that settle a minimum, and its search for lower states, in the DFT code (85 atoms): 37 s on one H100.", "RPBE points that settle a saddle, and its search for lower states, in the DFT code, 3 runs (85 atoms): 63 to 74 s each on one H100."]}